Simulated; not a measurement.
{"formula": "Ni2MnAl", "space_group": "Fm-3m", "property": "orbital make-up of the electronic states", "method": {"name": "r²SCAN, with Löwdin's projections of the states", "program": "our DFT code", "known_error": "In our tests on 61 crystals, our DFT code and VASP agreed within 0.05 eV on a centre and 1 point on a share nine times in ten, but another choice of orbitals often changes a share by 10 to 60% of itself, and typically moves a centre by 0.1 eV, or by 0.3 for an early metal's d and 0.7 for a metal's p."}, "notes": ["Our DFT code projects the states on free atoms' orbitals, made orthogonal by Löwdin's method, and our own script averages over energy, so counts and shares are approximate.", "A shell's centre is the mean energy of the middle 80% of its filled states, over all its element's atoms, and its marks are the means around their 10% and 90% points. Its count includes its share of the bonds, so a formally empty shell has one too.", "Energies are from the Fermi level, and states are counted down to −12 eV, or −17 for Al 3p. A shell may have gaps between its marks, so its centre is a mean and needn't be a level. Weight in a distant band can pull a mark far out, and the centre too.", "Densities of states are of both spins, and are converged to about 5%, except beside narrow peaks and in dips. Those at the Fermi level are averaged over about 0.1 eV, so beside a steep edge they take in its tail.", "The rest of the states lies in shells that aren't named, such as most elements' outer s, or in no orbital, as between the atoms. Most metals' empty p shells aren't projected on, so their neighbours' counts and shares take in part of that weight.", "The remaining notes are on the crystal's structure and ground state.", "r²SCAN can give a metal moments that are too large, or that the real one lacks, and can choose the wrong order."], "structure": {"cell": {"a": 5.766}, "sites": [["Ni", "8c", 0.25, 0.25, 0.25], ["Mn", "4a", 0, 0, 0], ["Al", "4b", 0.5, 0.5, 0.5]], "relaxed_in": "r²SCAN", "starting_structure": "a calculated one from the Materials Project"}, "values": {"filled_shells": {"Ni 3d": {"electrons_per_atom": 8.9, "centre_eV": -2.55, "lower_mark_eV": -4.2, "upper_mark_eV": -1.4}, "Mn 3d": {"electrons_per_atom": 5.6, "centre_eV": -3.05, "lower_mark_eV": -5.0, "upper_mark_eV": -1.4}, "Al 3p": {"electrons_per_atom": 2.8, "centre_eV": -4.0, "lower_mark_eV": -6.9, "upper_mark_eV": -1.1}}, "states_at_the_fermi_level_per_eV_per_atom": 0.77, "mean_states_per_eV_per_atom_in_ranges_from_the_fermi_level": {"−1.5 to 0 eV": 0.44, "−0.3 to 0 eV": 0.63, "0 to 0.3 eV": 0.59, "0 to 1.5 eV": 0.47}, "shares_at_the_fermi_level_percent": {"Ni 3d": 67, "Al 3p": 13, "Mn 3d": 9, "the rest": 10}, "states_at_the_fermi_level_per_eV_per_atom_of_its_element": {"Ni 3d": 1.03, "Mn 3d": 0.29, "Al 3p": 0.4}}, "ground_state": {"method": "r²SCAN", "program": "our DFT code", "energy_above_hull_meV_per_atom": 0, "magnetic_order": "ferromagnetic"}, "notes_on_the_results": {"notes": ["Within 1.5 eV of the Fermi level the density of states, per eV and atom and averaged over about 0.1 eV, is highest (1.27) at the lower end of that range. Within 1.5 eV of the Fermi level it is lowest (0.22) at −0.55 eV."]}, "run_times": {"this_property": ["Our DFT code, r²SCAN single point with density of states (4 atoms, 11×11×11 k-mesh, 20×20×20 k-mesh for the density of states, spin-polarised): 18 s on 4 vCPUs (AMD EPYC)."]}}